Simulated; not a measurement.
{"property": "how strain changes a hop's barrier", "host": "zinc-blende GaAs", "formula": "GaAs", "defect": "N on a site of As paired with a vacancy of As", "symbol": "N_As–v_As", "method": "Plane-wave PAW DFT, in a supercell of 256 sites with one k-point away from Γ, Gaussian smearing of 0.01 eV and no symmetry, at 0 K and without vibrations, dispersion or spin–orbit coupling. The starts are the lowest form and the highest saddle of the lowest path for long-range travel that a search with elastic bands had found in r²SCAN, without strain and with an older build. That path keeps the vacancy within 5.6 Å of the guest. r²SCAN relaxed the atoms to 0.005 eV/Å without strain, and to 0.01 at each strain of the series. The saddle, to twice those forces, came from a minimum-mode search that tested its curvature and order once but not its ends, and was mostly followed by relaxations across that mode and our own Newton steps along it. HSE06, PBEsol and DD-r²SCAN each moved the atoms again, without strain. Each method has its own lattice and elastic constants, and its cutoff's middle is 570 eV in r²SCAN, 510 eV in HSE06, 510 eV in PBEsol and 570 eV in DD-r²SCAN. DD-r²SCAN is a dielectric-dependent global hybrid on r²SCAN, whose 8.6% of exact exchange is the inverse of r²SCAN's optical permittivity. Each relaxed cell was searched for lower electronic states. A strained one starts from the unstrained structure and magnetic order, so another form may come lower under strain. Dipoles come from the stress less the perfect supercell's, averaged over the defect's own symmetry. Charged formation energies have Kumagai and Oba's correction, with r²SCAN's static permittivity and its slope in the strain. Their dipoles take the band edge's own slope, in place of the program's estimated offset. A barrier is a plain difference of energies.", "known_error": "This kind missed its check against measurements. The main methods missed five measured migration volumes, all small, by 93% of their mean size on average. Only one was in a host with a gap, germanium, where r²SCAN has the right sign but over twice the size. No saddle's anisotropy was checked. A migration volume can depend on the supercell's size, mostly in oxides and Ge. In r²SCAN a larger supercell changed 13 of 77 migration volumes by over 10% and 0.5 Å³, with a median of 19% among those. Ten of them were among the 32 in oxides, and two among the five in Ge.", "definitions": "Strain and stress are positive in tension. The conventional cell's a lies along x and its b in the plane of x and y, and tensors are listed as xx, yy, zz, yz, xz and xy. The elastic dipole is minus the formation energy's slope in the strain, with the atoms' chemical potentials fixed. The relaxation volume is that energy's slope in the pressure, where 1 Å³ is 6.24 meV/GPa. It's the crystal's change of volume at a fixed number of sites. An atom's listed neighbours are only its nearest, and may leave out bonds that are over about a tenth longer. So these volumes and the series leave out the new site that a vacancy's atom may take elsewhere, which its formation volume and enthalpy would include. A charged defect's values depend on where its electrons go, and have the Fermi level tied to the valence band's top unless they name the conduction band. Where a strain splits either edge, dipoles and slopes take its mean. The barrier is the saddle's energy over the lowest form's, which needn't lie beside it, and leaves out the defect's formation. The migration dipole is the saddle's less the mean over the lowest form's orientations, and a positive migration volume means that pressure raises the barrier. Under biaxial strain the crystal is a film on the named plane with a free face, and under uniaxial stress a bar along the named direction with free sides, both by linear elasticity. Slopes are for the printed orientation under each equivalent plane or direction. The series takes at each sign the one that lowers the energy most, as if the defect could turn, and does so for the form and the saddle separately, so it gives the easiest copy of this hop, which needn't be enough for long-range travel. The barrier's slopes hold only while a strain splits the lowest form's orientations by less than kT.", "notes": ["Another form lay within 0.15 eV of the lowest, and could fall below it under strain.", "This charge needn't be the stable one at a given Fermi level.", "PBEsol has no value for the saddle, since an atom moved 0.40 Å from r²SCAN's structure.", "The series has no value for the saddle at a biaxial strain of +2%, since the search left this saddle."], "host_crystal": {"space_group": "F-43m", "a_b_c_Å": {"r²SCAN": [5.668, 5.668, 5.668], "HSE06": [5.683, 5.683, 5.683], "PBEsol": [5.659, 5.659, 5.659], "DD-r²SCAN": [5.658, 5.658, 5.658]}, "volume_per_atom_Å3": {"r²SCAN": 22.76, "HSE06": 22.95, "PBEsol": 22.65, "DD-r²SCAN": 22.64}, "bulk_modulus_GPa": {"r²SCAN": 72, "HSE06": 72, "PBEsol": 69, "DD-r²SCAN": 75}, "elastic_constants_in_r²SCAN_GPa": {"C11": 117, "C12": 50, "C44": 60}, "band_gap_eV": {"r²SCAN": 0.96, "HSE06": 1.29, "PBEsol": 0.43, "DD-r²SCAN": 1.4}, "gap_under_pressure_meV_per_GPa": {"r²SCAN": 110.7, "HSE06": 118.0, "PBEsol": 106.9, "DD-r²SCAN": 113.3}}, "lowest_form": {"charge": 1, "net_spin_μB": 0, "structure_in_r²SCAN": {"point_group_within_0.04_Å": "1", "in_words": "One N has 4 Ga at 1.96 to 2.10 Å, and lies on a site of As, which in the perfect crystal has 4 neighbours at a mean 2.45 Å. A site of As, which in the perfect crystal has 4 neighbours at a mean 2.45 Å, is empty, with 2 Ga at 1.99 to 2.02 Å, 1 Ga at 2.79 Å and 1 Ga at 3.06 Å from its middle. The host's other largest moves are Ga by 0.71 Å, Ga by 0.55 Å, Ga by 0.53 Å and Ga by 0.39 Å.", "nearest_atoms_Å": ["N -1.45 1.46 -0.01", "Ga -0.47 0.46 -1.40", "Ga 0.42 -2.80 1.06", "Ga 2.52 -2.82 -1.01", "Ga -0.22 2.63 1.17", "Ga -2.68 2.68 -1.20", "Ga -2.58 0.18 1.21", "Ga 3.07 0.15 1.62"]}, "Bader_charges_and_volumes_in_r²SCAN": "N -1.51 e and 16.6 Å³; the perfect host's As -0.77 e and 28.9 Å³; the perfect host's Ga +0.77 e and 16.7 Å³", "elastic_dipole_eV": {"r²SCAN": [-15.9, -12.1, -19.9, -0.6, 5.6, -2.8], "HSE06": [-16.3, -12.2, -20.3, -0.6, 5.9, -2.8], "PBEsol": [-16.0, -12.9, -19.6, -0.8, 4.9, -2.8], "DD-r²SCAN": [-16.4, -12.4, -20.6, -0.6, 5.9, -2.8]}, "relaxation_volume_Å3": {"r²SCAN": -35.3, "HSE06": -36.1, "PBEsol": -37.4, "DD-r²SCAN": -35.2}, "relaxation_volume_with_the_Fermi_level_at_the_conduction_band_Å3": {"r²SCAN": -17.6, "HSE06": -17.2, "PBEsol": -20.2, "DD-r²SCAN": -17.0}}, "saddle": {"charge": 1, "net_spin_μB": 0, "structure_in_r²SCAN": {"point_group_within_0.04_Å": "1", "in_words": "One N lies between the sites, with 1 As at 1.93 Å and 3 Ga at 1.99 to 2.25 Å. One As lies between the sites, with 1 N at 1.93 Å and 3 Ga at 2.52 to 2.62 Å. A site of As, which in the perfect crystal has 4 neighbours at a mean 2.45 Å, is empty, with 1 Ga at 2.52 Å, 2 Ga at 2.82 to 2.95 Å and 1 Ga at 3.18 Å from its middle. A site of As, which in the perfect crystal has 4 neighbours at a mean 2.45 Å, is empty, with 1 Ga at 1.80 Å, 2 Ga at 2.08 Å and 1 Ga at 2.56 Å from its middle. A site of As, which in the perfect crystal has 4 neighbours at a mean 2.45 Å, is empty, with 1 Ga at 1.76 Å, 1 Ga at 2.13 Å, 1 Ga at 2.54 Å and 1 Ga at 2.91 Å from its middle. The host's other largest moves are Ga by 0.88 Å, Ga by 0.72 Å, As by 0.50 Å and Ga by 0.49 Å.", "nearest_atoms_Å": ["As 0.23 0.33 0.66", "N -0.77 -0.93 -0.40", "Ga -0.87 2.49 -0.27", "Ga 0.03 -0.87 -2.21", "Ga 2.37 -2.77 -2.30", "Ga 2.51 -0.52 -0.01", "Ga -0.62 -2.88 0.41", "Ga -2.82 2.60 -2.14", "Ga -2.88 -0.64 0.35", "Ga -0.41 -0.37 3.10", "Ga 2.82 2.85 3.51", "As -1.97 -1.94 2.15"]}, "Bader_charges_and_volumes_in_r²SCAN": "N -1.42 e and 14.6 Å³; As -0.05 e and 27.9 Å³", "elastic_dipole_eV": {"r²SCAN": [-12.6, -9.5, -13.2, -1.5, -5.5, 5.5], "HSE06": [-12.9, -9.5, -13.6, -1.2, -5.3, 5.7], "DD-r²SCAN": [-13.1, -9.7, -13.7, -1.5, -5.6, 5.7]}, "relaxation_volume_Å3": {"r²SCAN": -26.0, "HSE06": -26.8, "DD-r²SCAN": -26.1}, "relaxation_volume_with_the_Fermi_level_at_the_conduction_band_Å3": {"r²SCAN": -8.3, "HSE06": -7.9, "DD-r²SCAN": -7.9}}, "hop": {"largest_moves_between_its_ends": "N by (-1.5, 0.2, -0.2) Å and Ga by (-1.1, 0.7, -0.1) Å", "barrier_eV": {"r²SCAN": 2.67, "HSE06": 2.63, "DD-r²SCAN": 2.77}, "migration_dipole_eV": {"r²SCAN": [3.4, 6.5, 2.7, -1.5, -5.5, 5.5], "HSE06": [3.3, 6.7, 2.6, -1.2, -5.3, 5.7], "DD-r²SCAN": [3.4, 6.7, 2.7, -1.5, -5.6, 5.7]}, "migration_volume_Å3": {"r²SCAN": 9.3, "HSE06": 9.4, "DD-r²SCAN": 9.2}, "slopes_of_the_barrier": {"meV_per_%_of_biaxial_strain": {"(0 0 1)": {"r²SCAN": -75, "HSE06": -78, "DD-r²SCAN": -78}, "(0 1 0)": {"r²SCAN": -5, "HSE06": -2, "DD-r²SCAN": -4}, "(1 0 0)": {"r²SCAN": -64, "HSE06": -65, "DD-r²SCAN": -66}}, "meV_per_%_of_strain_under_uniaxial_stress": {"[1 1 0]": {"r²SCAN": -93, "HSE06": -96, "DD-r²SCAN": -97}, "[1 -1 0]": {"r²SCAN": 19, "HSE06": 20, "DD-r²SCAN": 20}, "[1 0 -1]": {"r²SCAN": -58, "HSE06": -55, "DD-r²SCAN": -59}, "[0 1 1]": {"r²SCAN": -16, "HSE06": -20, "DD-r²SCAN": -17}, "[0 1 -1]": {"r²SCAN": -46, "HSE06": -44, "DD-r²SCAN": -47}, "[1 0 1]": {"r²SCAN": 53, "HSE06": 53, "DD-r²SCAN": 55}}}, "classical_rates_with_an_assumed_prefactor_of_1e13_per_s": {"at_400_°C": {"log10_of_hops_per_s": {"r²SCAN": -7.0, "HSE06": -6.7, "DD-r²SCAN": -7.7}, "factor_at_1_GPa_of_pressure": {"r²SCAN": 0.37, "HSE06": 0.36, "DD-r²SCAN": 0.37}, "range_of_the_methods_in_decades": 1.0}}}, "agreement_of_the_methods": "Each of the defect's volumes and slopes has 3 to 4 methods. Of the 13 that aren't close to zero, they agree on every sign, and their range is a median 5% of the largest size.", "series_in_r²SCAN": {"hydrostatic_pressure": {"volume_change_%": [-1.5, 0.0, 1.5], "pressure_GPa": [1.13, 0.0, -1.05], "lowest_form": {"mean_distance_from_N_to_its_4_nearest_Ga_Å": [2.05, 2.061, 2.071], "mean_distance_from_an_empty_site_of_As_to_its_neighbours_Å": [2.425, 2.464, 2.501]}, "saddle": {"mean_distance_from_N_to_its_1_nearest_As_Å": [1.93, 1.931, 1.932], "mean_distance_from_an_empty_site_of_As_to_its_neighbours_less_any_that_has_left_its_site_Å": [2.424, 2.444, 2.465]}, "barrier_eV": [2.733, 2.671, 2.607]}, "biaxial_strain_on_(0 0 1)_unless_another_is_named": {"strain_%": [-2.0, -1.0, 0.0, 1.0, 2.0], "stress_GPa": [-2.68, -1.29, 0.0, 1.2, 2.31], "volume_change_per_unit_strain": 1.15, "lowest_form": {"plane": ["(0 1 0)", "(0 1 0)", null, "(0 0 1)", "(0 0 1)"], "mean_distance_from_N_to_its_4_nearest_Ga_Å": [2.043, 2.052, 2.061, 2.067, 2.073], "mean_distance_from_an_empty_site_of_As_to_its_neighbours_Å": [2.431, 2.445, 2.464, 2.498, 2.529]}, "saddle": {"plane": ["(0 1 0)", "(0 1 0)", null, "(0 0 1)", null], "mean_distance_from_N_to_its_1_nearest_As_Å": [1.93, 1.931, 1.931, 1.923, null], "mean_distance_from_an_empty_site_of_As_to_its_neighbours_less_any_that_has_left_its_site_Å": [2.418, 2.431, 2.444, 2.466, null]}, "barrier_eV": [2.819, 2.746, 2.671, 2.668, null]}, "uniaxial_stress_along_[1 1 0]_unless_another_is_named": {"strain_%": [-1.0, 0.0, 1.0], "stress_GPa": [-1.26, 0.0, 1.19], "volume_change_per_unit_strain": 0.56, "lowest_form": {"direction": ["[1 0 -1]", null, "[1 -1 0]"], "mean_distance_from_N_to_its_4_nearest_Ga_Å": [2.057, 2.061, 2.062], "mean_distance_from_an_empty_site_of_As_to_its_neighbours_Å": [2.461, 2.464, 2.479]}, "saddle": {"direction": ["[1 0 1]", null, "[1 1 0]"], "mean_distance_from_N_to_its_1_nearest_As_Å": [1.932, 1.931, 1.929], "mean_distance_from_an_empty_site_of_As_to_its_neighbours_less_any_that_has_left_its_site_Å": [2.438, 2.444, 2.456]}, "barrier_eV": [2.706, 2.671, 2.637]}}, "run_times": ["r²SCAN relaxation and search for lower states of the perfect supercell, in the DFT code (256 atoms): 332 s on 32 vCPUs (AMD EPYC).", "r²SCAN relaxation and search for lower states, in the DFT code (255 atoms): 577 s on 32 vCPUs (AMD EPYC).", "r²SCAN relaxations and searches for lower states under strain of the perfect supercell, in the DFT code, 7 runs (256 atoms): 586 to 1,275 s each on 32 vCPUs (AMD EPYC).", "r²SCAN relaxations and searches for lower states under strain, in the DFT code (255 atoms): 10,452 s on 32 vCPUs (Intel Xeon).", "r²SCAN saddle search and search for lower states, in the DFT code (255 atoms): 2,026 s on 32 vCPUs (AMD EPYC).", "r²SCAN saddle searches and searches for lower states under strain, in the DFT code (255 atoms): 11,285 s on 32 vCPUs (Intel Xeon).", "HSE06 relaxation and search for lower states of the perfect supercell, in the DFT code (256 atoms): 126 s on one H200.", "HSE06 relaxation and search for lower states, in the DFT code (255 atoms): 152 s on one H100.", "HSE06 saddle search and search for lower states, in the DFT code (255 atoms): 165 s on one H100.", "PBEsol relaxation and search for lower states of the perfect supercell, in the DFT code (256 atoms): 241 s on 32 vCPUs (AMD EPYC).", "PBEsol relaxation and search for lower states, in the DFT code (255 atoms): 636 s on 32 vCPUs (AMD EPYC 9755).", "PBEsol saddle search and search for lower states, in the DFT code (255 atoms): 6,114 s on 32 vCPUs (AMD EPYC 9755).", "DD-r²SCAN relaxation and search for lower states of the perfect supercell, in the DFT code (256 atoms): 180 s on one H100.", "DD-r²SCAN relaxation and search for lower states, in the DFT code (255 atoms): 222 s on one H100.", "DD-r²SCAN saddle search and search for lower states, in the DFT code (255 atoms): 196 s on one H100."]}